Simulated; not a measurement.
{"formula": "Sr2ErCu2GaO7", "space_group": "Ima2", "property": "band gap", "method": {"name": "HSE06, without phonons or spin–orbit coupling", "program": "our DFT code", "known_error": "In our tests on nine magnetic oxides of copper, HSE06's gap was always wider than the measured one, by 1.4 eV on average."}, "notes": ["Real 4f levels can lie within the gap, and absorb light below it.", "Excitations within a partly filled d shell can absorb light far below this gap.", "Coordinates of k are in the reciprocal axes of the conventional cell.", "The remaining notes are on the crystal's structure and ground state.", "Er is calculated as trivalent, with its 4f electrons held in the core, so their moment and levels are left out. Its PAW file is pslibrary's, regenerated with an added f projector that was set by agreement with VASP.", "r²SCAN can choose the wrong magnetic order, or give one to a crystal that really has none."], "structure": {"cell": {"a": 22.885, "b": 5.44, "c": 5.352}, "sites": [["Sr", "8c", 0.1504, 0.0147, 0], ["Er", "4a", 0, 0, 0.002], ["Cu", "8c", 0.0699, 0.5007, 0.0033], ["Ga", "4b", 0.25, 0.5698, 0.959], ["O", "4b", 0.25, 0.615, 0.6074], ["O", "8c", 0.061, 0.2401, 0.2436], ["O", "8c", 0.0631, 0.7599, 0.7635], ["O", "8c", 0.1757, 0.04, 0.5232]], "relaxed_in": "r²SCAN", "starting_structure": "a calculated one from the Materials Project"}, "values": {"band_gap_eV": 2.82, "gap_type": "indirect", "valence_top_at": "zone-boundary point k = (0.5, 0.5, 0)", "conduction_bottom_at": "zone-boundary point k = (0, 0.5, 0.5)", "least_direct_gap_eV": 3.55, "least_direct_gap_at": "zone-boundary point k = (0, 0.5, 0.5)", "sizes_of_the_largest_moments_within_atomic_spheres_μB": {"Cu": 0.67}}, "ground_state": {"method": "r²SCAN", "program": "our DFT code", "energy_above_hull_meV_per_atom": 2, "band_gap_eV": 0.5, "magnetic_order_without_4f_moments": "antiferromagnetic"}, "run_times": {"this_property": ["Our DFT code, HSE06 single point with band energies (26 atoms, 25 k-points, bands at 5 k-points, spin-polarised): 26 min on 16 vCPUs (AMD EPYC)."]}}